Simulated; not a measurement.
{"formula": "Cs3SrGe2Cl9", "space_group": "P-3m1", "property": "effective masses", "method": {"name": "r²SCAN+rVV10 without spin–orbit coupling or phonons, as the bare bands' conductivity masses, averaged over each edge's carriers at 300 K", "program": "The DFT code and BoltzTraP2 26.3.1", "known_error": "In our tests against HSE06 with spin–orbit coupling, r²SCAN's mean masses were 8% off for the electrons of 12 semiconductors and 13% off for the holes of nine, which were mostly too light."}, "notes": ["A carrier's mass is the harmonic mean over directions.", "The distance to the next band is the least at one k-point, among the states within 0.1 eV of the edge.", "The remaining notes are on the crystal's structure and ground state.", "The gap of a halide in r²SCAN+rVV10 is typically 25 to 35% too narrow, by our tests."], "values": {"electron_mass_mₑ": 0.7, "electron_masses_by_direction_mₑ": {"in the ab plane": 0.62, "along c": 0.98}, "electron_density_of_states_mass_mₑ": 0.63, "effective_density_of_conduction_states_at_300_K_per_cm3": 1.3e+19, "conduction_bottom_at": "Γ", "distance_to_the_next_conduction_band_eV": 0.08, "hole_mass_mₑ": 0.53, "hole_masses_by_direction_mₑ": {"in the ab plane": 0.5, "along c": 0.58}, "hole_density_of_states_mass_mₑ": 0.49, "effective_density_of_valence_states_at_300_K_per_cm3": 8.7e+18, "valence_top_at": "Γ", "distance_to_the_next_valence_band_eV": 2.05}, "structure": {"cell": {"a": 7.594, "c": 9.314}, "sites": [["Cs", "1a", 0, 0, 0], ["Cs", "2d", "1/3", "2/3", 0.3257], ["Sr", "1b", 0, 0, 0.5], ["Ge", "2d", "1/3", "2/3", 0.8425], ["Cl", "3e", 0.5, 0, 0], ["Cl", "6i", 0.1737, 0.8263, 0.6754]], "relaxed_in": "r²SCAN+rVV10", "starting_structure": "a calculated one from the Alexandria database"}, "ground_state": {"method": "r²SCAN+rVV10", "program": "dft", "energy_above_hull_meV_per_atom": 39, "magnetic_order": "none"}, "run_times": {"this_property": ["r²SCAN+rVV10 single point with band energies, 5 runs (15 atoms, 18 k-points): from 4 s (bands at 24 k-points) to 39 s (bands at 320 k-points) on 16 vCPUs, summing to 2.1 min.", "r²SCAN+rVV10 single point with band energies (15 atoms, 18 k-points, bands at 6 k-points): 13 s on 4 vCPUs (Intel Xeon).", "BoltzTraP2, band interpolation and Boltzmann transport (15 atoms, 4 bands, 394 irreducible k-points): 7 s on 4 vCPUs (AMD EPYC).", "Together these used 36 vCPU-minutes."]}}